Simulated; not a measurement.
{"material": "amorphous Si₄₈N₄₇H₅ at 2.860 g/cm³", "nominal_atomic_percent": {"H": 5.0, "N": 47.0, "Si": 48.0}, "how_its_cells_were_made": "Learned potentials (NEPs) cooled 6 melts of about 104 atoms (starting temperature 4000 K) at 8.8 to 35 K/ps, at the stated density. Of several coolings of each, the amorphous one of lowest energy was annealed by the learned potential PET-MAD. The amorphous ones were 4 from NEP89 and 2 from the NEP fitted to PBEsol. VASP, in r²SCAN+rVV10 without spin, then relaxed each glass's atoms at 0 K. Springs hindered gas molecules from forming while it was hot. The density is an input. So fast a quench leaves far more dangling bonds than a real film has, and the composition may really crystallise or unmix.", "cell": "Number 3 of 6. One cell's values scatter about the glass's.", "atoms_in_the_cell": {"H": 5, "N": 49, "Si": 50}, "structure": {"method": "A learned potential's quench, last relaxed in r²SCAN+rVV10 by our DFT code.", "cubic_cell_side_angstrom": 10.676, "positions_angstrom": {"H": [[0.98, 1.66, 8.53], [3.91, 0.1, 0.78], [5.94, 7.51, 0.61], [1.45, 1.23, 1.88], [0.97, 8.63, 3.83]], "N": [[7.14, 4.55, 8.28], [1.08, 8.98, 6.4], [3.36, 8.74, 4.7], [0.31, 6.81, 1.71], [4.06, 1.86, 3.74], [1.35, 4.12, 8.1], [3.64, 8.27, 10.16], [5.37, 4.34, 2.6], [1.53, 9.88, 8.93], [5.02, 9.97, 2.91], [7.7, 8.78, 3.44], [7.27, 7.0, 5.45], [1.52, 0.37, 4.53], [7.58, 7.2, 9.2], [3.68, 8.85, 7.51], [5.6, 1.76, 1.6], [7.94, 3.29, 1.96], [5.26, 7.07, 3.36], [3.1, 4.71, 6.19], [9.79, 10.55, 7.83], [1.01, 3.16, 10.6], [6.71, 5.08, 0.27], [1.96, 6.96, 8.46], [4.57, 0.14, 5.68], [1.39, 2.81, 4.13], [9.81, 7.03, 4.24], [2.87, 3.3, 1.73], [10.01, 8.47, 9.91], [2.94, 8.07, 2.05], [7.3, 2.43, 10.1], [10.05, 9.32, 2.1], [10.48, 0.49, 0.08], [4.94, 6.28, 9.08], [6.87, 0.85, 4.54], [7.51, 1.38, 7.34], [9.84, 1.95, 5.73], [5.36, 2.79, 6.1], [2.75, 2.03, 6.41], [9.39, 7.77, 7.09], [9.42, 9.79, 5.01], [7.98, 0.42, 1.17], [2.62, 5.48, 3.14], [9.54, 2.94, 8.31], [10.56, 4.41, 2.7], [9.92, 5.69, 8.67], [2.63, 5.77, 0.3], [9.06, 4.88, 6.17], [7.94, 5.96, 2.74], [9.9, 1.49, 2.87]], "Si": [[0.18, 1.47, 4.37], [0.84, 5.74, 7.81], [9.25, 7.28, 8.82], [5.27, 0.05, 1.34], [2.02, 8.64, 7.82], [6.3, 6.59, 10.2], [7.63, 9.96, 4.79], [4.45, 2.83, 2.35], [6.94, 2.12, 5.84], [2.59, 4.01, 0.16], [8.84, 4.51, 7.9], [7.01, 7.2, 3.7], [6.54, 3.87, 9.75], [2.46, 8.95, 0.6], [6.97, 4.73, 1.93], [2.71, 3.49, 7.31], [9.45, 8.68, 3.63], [7.08, 10.17, 10.58], [2.11, 6.55, 1.83], [4.21, 3.38, 9.18], [8.82, 3.38, 5.23], [9.62, 0.26, 1.61], [2.57, 0.18, 9.98], [4.54, 0.86, 8.93], [1.65, 3.98, 2.95], [0.16, 8.31, 0.84], [4.46, 5.49, 3.57], [0.45, 2.99, 8.96], [4.41, 9.12, 6.01], [10.06, 9.31, 6.58], [10.54, 10.08, 9.36], [6.83, 8.7, 8.71], [1.21, 1.51, 0.47], [7.25, 1.98, 1.08], [6.83, 1.17, 8.98], [4.33, 1.46, 6.75], [5.49, 5.1, 7.88], [4.61, 9.1, 8.97], [5.18, 0.57, 4.12], [4.16, 8.46, 3.2], [9.27, 1.48, 7.32], [4.79, 4.52, 5.77], [9.84, 6.01, 2.8], [1.74, 9.35, 4.84], [3.28, 6.69, 9.63], [8.95, 6.61, 5.76], [6.67, 8.48, 6.29], [9.32, 3.15, 2.95], [2.12, 6.11, 5.81], [2.6, 1.74, 4.7]]}}, "density": {"method": "It's an input.", "g_per_cm3": 2.86}, "pressure": {"method": "The static pressure at that density, in r²SCAN+rVV10 by our DFT code.", "known_error": "It was within 1.5 GPa of VASP's in 19 films. It depends on the quench, and isn't a prediction of a deposited film's stress.", "gpa": -2.5}, "thermal_conductivity": {"method": "Calculated by the harmonic theory of Allen and Feldman, in r²SCAN+rVV10 without spin, by our plane-wave PAW DFT code. That relaxed the cell's atoms again at its volume, to 0.003 eV/Å, and found its force constants by perturbation theory, at 500 eV and the k-point (¼, ¼, ¼). They were interpolated to 4×4×4 wavevectors, with the long-ranged forces of the Born charges. A mode's diffusivity sums its couplings to the others by the heat flux, and we gave that sum's delta function a Gaussian's standard deviation of 1.7 meV, which is four spacings of the lower half of the modes. The modes have Bose–Einstein statistics, and the structure is frozen at every temperature. Anharmonicity, the long free paths of sound waves, any electrons' heat and a film's interfaces are left out.", "known_error": "It failed its check, and can read far too low. For 17 films of silicon nitride, silicon and carbon at room temperature, it gave a median 0.7 of the measured value, and 0.4 to 1.0 for eight in ten. It told them apart no better than one constant does. Hydrogenated silicon came out at a third of the measured value, and a bulk diamond-like carbon at under a tenth. Three carbon films read 0.8 to 1.5 at room temperature, and 0.4 to 0.9 at 100 K.", "cautions": ["Some of these results are doubtful; see the notes after them."], "at_300_k_w_per_m_k": 1.22, "along_x_y_and_z_at_300_k_w_per_m_k": [1.26, 1.24, 1.15], "by_temperature_w_per_m_k": {"100 K": 0.472, "150 K": 0.751, "200 K": 0.959, "250 K": 1.11, "300 K": 1.22, "400 K": 1.36, "500 K": 1.45, "600 K": 1.5}, "notes_on_the_results": {"cautions": ["In this cell, halving or doubling the Gaussian changes the value at 100 K by 19%."]}}, "dielectric_response": {"method": "Perturbation theory in r²SCAN+rVV10 by our DFT code, on a shifted 2×2×2 mesh, with the ions' part from the harmonic modes at Γ. One soft mode can dominate that part in a cell.", "known_error": "These weren't checked against measurements, and defect levels in a quenched cell's gap can inflate them. In 16 cells the electronic constant was a median 7% above that of a method in VASP, and the static one 11%.", "electronic_dielectric_constant": 6.1, "static_dielectric_constant": 10.6, "mean_born_charges_e": {"H": -0.52, "N": -2.72, "Si": 2.72}}, "run_times": ["r²SCAN+rVV10 relaxation, perturbation theory with a field and Allen–Feldman sums in our DFT code (104 atoms): 672 s on 16 vCPUs (AMD EPYC)."]}